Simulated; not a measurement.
{"material": "I4₁md NbAs(001) on I4/mmm In(001)", "family": "joints between two conductors", "design": {"substrate": "In", "film": "NbAs", "fit": 1}, "method": "One abrupt interface between two stoichiometric slabs in vacuum, at 0 K, with the film strained to the substrate. Indices are on the axes of each space group's standard setting. Each crystal was relaxed beforehand in r²SCAN+rVV10 in VASP. The learned potential PET-MAD ranked its faces and endings, and with D3 chose the arrangement, and but for magnetic metals and some other magnets set the film's thinning and inner displacements and each slab's far face, which DFT holds as they are. On earlier builds of our DFT code (PAW, 480 eV, dipole correction), r²SCAN+rVV10 first relaxed up to 6 Å on each side of the interface, and the same atoms of each slab alone, for up to three pairs of endings. The reported pair is the one that then had the highest work of separation less the cost of its two cuts, which is the potential's less what the bare slabs gain in DFT. The (001) of NbAs is cut with its metal outermost. Wherever its bare slab's outer plane isn't yet wholly of As, the method starts that slab again with its outer bilayer slid and turned over, so that each Nb lies over an atom of As in the next bilayer, and each As over one of Nb. The film is then joined to the substrate again. PET-MAD, with D3, tries 48 placings of the two relaxed slabs as rigid bodies, and r²SCAN+rVV10 relaxes the best. That cell ends within 0.05 J/m² of the first, so the first is reported. In the reported joined cell, NbAs's outer plane is still wholly of Nb. The other bare slab is the search's own, and may not be its lowest.", "check_against_measurements": {"summary": "The works were compared with published values for 30 pairs. The 6 pairs of solid elements, whose values rest on estimated surface energies, were 0.27 J/m² off (root mean square), but the 24 of a metal on a carbide, nitride or boride, mostly measured as liquid drops and then raised by 28% (the median by which the solid metals' calculated surface energies exceed their liquids' measured surface tensions), were 1.3 J/m² too high on average, and their differences hardly beat predicting none (1.15 against 1.26 J/m²). The work functions of 41 faces, nearly all of elements, were 0.31 eV off, and 0.11 eV too low on average. Works between other compounds, and the distance, are unchecked. About a fifth of the library was added after this comparison: most of its magnets, ordered alloys and semimetals, every crystal of over 24 atoms, and those with Pr, Nd or a noble gas.", "properties": {"work of separation": {"bar": "missed, with an error in a change of 1.18 J/m², against a bar of 0.45 and 1.44 for predicting no change", "least_change_taken_as_resolved": "1.45 J/m²"}, "contact potential": {"bar": "missed, with an error in a change of 0.41 eV, against a bar of 0.30 and 0.82 for predicting no change", "least_change_taken_as_resolved": "0.45 eV"}}}, "warnings": ["Nothing tests how far the two crystals would react in time, or whether this interface could be grown. Other faces, endings or oxygen contents can give very different values."], "caution": "Some of these results are doubtful; see the notes after them.", "substrate": {"formula": "In", "space_group": "I4/mmm", "lattice_lengths_A": null, "face": "(001)", "cells_in_the_ending": 1, "outer_planes_before_relaxing": "In, In at 2.4 Å", "bare_work_function_eV": 4.16}, "film": {"formula": "NbAs", "space_group": "I4_1md", "lattice_lengths_A": [3.454, 3.454, 11.718], "face": "(001)", "cells_in_the_ending": 1, "outer_planes_before_relaxing": "Nb, As at 1.0 Å, Nb at 2.9 Å", "on_the_relaxed_bare_face": "each element's outermost atom lies at a depth of 0.0 Å for As and 1.0 Å for Nb", "note": "The lattice lengths are the unstrained crystal's, and the bare levels the strained film's.", "bare_work_function_eV": 4.48}, "fit": null, "values": {"work_of_separation_J_per_m2": 0.95, "shortest_distance_across_A": null, "contact_potential_eV": 0.32}, "standard_errors": {}, "definitions": {"work_of_separation_J_per_m2": "The energy to part the interface into two relaxed slabs, with the film still strained.", "shortest_distance_across_A": "The shortest distance between an atom of the substrate and one of the film.", "contact_potential_eV": "The film's work function less the substrate's, on the bare faces that join."}, "search": ["the learned potential PET-MAD, with D3's dispersion, relaxed 32 placings, and has a work of separation of 2.73 J/m² for this one, against its own bare slabs", "NbAs ends, before relaxing and in one cell of its face, in Nb, As at 1.0 Å, Nb at 2.9 Å"], "other_endings": [], "bonding": null, "structure": {"cell_A": [[3.307, 9.921, 0.0], [-9.921, 3.307, 0.0], [0.0, 0.0, 34.56]], "symbols": "In In In In In In In In In In In In In In In In In In In In In In In In In In In In In In In In In In In In In In In In In In In In In In In In In In As Nb As Nb As Nb As Nb As Nb As Nb As Nb As Nb As Nb As Nb As Nb As Nb As Nb As Nb As Nb As Nb As Nb As Nb As Nb As Nb As Nb As Nb As Nb As Nb As Nb As Nb As Nb As Nb As Nb As Nb As Nb As Nb As Nb As Nb As Nb As Nb", "substrate_atoms": 50, "positions_from_the_learned_potential_A": [[-6.61, 3.31, 6.67], [-4.96, 4.96, 9.03], [-6.61, 3.31, 11.38], [-5.1, 4.99, 13.74], [-6.98, 2.68, 16.33], [-6.61, 6.61, 6.67], [-4.96, 8.26, 9.03], [-6.61, 6.61, 11.38], [-5.05, 8.27, 13.59], [-5.98, 6.3, 16.32], [-6.61, 9.92, 6.67], [-4.96, 11.57, 9.03], [-6.61, 9.92, 11.38], [-4.94, 11.7, 13.75], [-6.61, 9.94, 15.86], [-3.31, 3.31, 6.67], [-1.65, 4.96, 9.03], [-3.31, 3.31, 11.38], [-1.63, 4.89, 13.59], [-3.32, 3.34, 15.85], [-3.31, 6.61, 6.67], [-1.65, 8.26, 9.03], [-3.31, 6.61, 11.38], [-1.65, 8.29, 13.62], [-2.49, 6.26, 16.02], [-3.31, 9.92, 6.67], [-1.65, 11.57, 9.03], [-3.31, 9.92, 11.38], [-4.98, 1.76, 13.59], [-3.66, 9.1, 16.02], [-6.61, 13.23, 6.67], [-8.27, 4.96, 9.03], [0.0, 0.0, 11.38], [-8.28, 4.97, 14.51], [-0.65, 0.35, 16.32], [0.0, 3.31, 6.67], [-8.27, 8.26, 9.03], [0.0, 3.31, 11.38], [-8.28, 8.17, 13.76], [0.33, 3.96, 16.32], [0.0, 6.61, 6.67], [1.65, 8.26, 9.03], [0.0, 6.61, 11.38], [1.75, 8.3, 13.59], [0.35, 7.46, 16.01], [0.0, 9.92, 6.67], [-1.65, 1.65, 9.03], [0.0, 9.92, 11.38], [-1.54, 1.66, 13.75], [-0.82, 10.32, 16.03], [-5.52, 7.73, 27.89], [-7.73, 6.63, 26.98], [-7.17, 8.28, 24.98], [-6.07, 6.07, 24.02], [-7.72, 6.63, 22.09], [-5.52, 7.74, 21.13], [-4.99, 9.39, 19.17], [-3.91, 7.18, 18.34], [-4.42, 11.04, 27.89], [-6.62, 9.93, 26.98], [-6.07, 11.59, 24.98], [-4.97, 9.38, 24.02], [-6.62, 9.93, 22.08], [-4.42, 11.04, 21.13], [-7.19, 2.81, 19.24], [-2.77, 10.53, 18.34], [-6.63, 4.42, 27.89], [-8.83, 3.32, 26.98], [-8.27, 4.97, 24.98], [-7.17, 2.77, 24.02], [-8.83, 3.31, 22.09], [-6.62, 4.43, 21.16], [-6.11, 6.06, 19.23], [-4.99, 3.88, 18.29], [-2.22, 6.63, 27.89], [-4.42, 5.52, 26.98], [-3.86, 7.18, 24.98], [-2.76, 4.97, 24.02], [-4.41, 5.53, 22.07], [-2.22, 6.62, 21.12], [-1.66, 8.28, 19.16], [-0.55, 6.04, 18.34], [-1.11, 9.93, 27.89], [-3.32, 8.83, 26.98], [-2.76, 10.48, 24.98], [-1.66, 8.28, 24.02], [-3.31, 8.83, 22.07], [-1.11, 9.94, 21.12], [-3.86, 1.68, 19.17], [0.58, 9.39, 18.34], [-3.32, 3.32, 27.89], [-5.52, 2.22, 26.98], [-4.97, 3.87, 24.98], [-3.86, 1.67, 24.02], [-5.52, 2.21, 22.07], [-3.31, 3.32, 21.13], [-2.77, 4.96, 19.17], [-1.64, 2.76, 18.29], [1.09, 5.52, 27.89], [-1.11, 4.42, 26.98], [-0.56, 6.07, 24.98], [0.55, 3.87, 24.02], [-1.11, 4.43, 22.07], [1.1, 5.53, 21.13], [1.66, 7.17, 19.17], [-7.18, 8.26, 18.29], [2.19, 8.83, 27.89], [-0.01, 7.73, 26.98], [0.54, 9.38, 24.98], [1.65, 7.18, 24.02], [-0.01, 7.73, 22.07], [2.21, 8.83, 21.13], [-0.52, 0.58, 19.24], [-6.06, 11.61, 18.29], [-0.01, 2.22, 27.89], [-2.21, 1.12, 26.98], [-1.66, 2.77, 24.98], [-0.56, 0.56, 24.02], [-2.21, 1.11, 22.07], [-0.0, 2.22, 21.16], [0.57, 3.83, 19.24], [-8.28, 4.98, 18.2]], "relaxed_positions_A": [[-6.61, 3.31, 6.67], [-4.96, 4.96, 9.03], [-6.61, 3.31, 11.38], [-5.11, 5.03, 13.7], [-7.06, 2.65, 16.37], [-6.61, 6.61, 6.67], [-4.96, 8.26, 9.03], [-6.61, 6.61, 11.38], [-5.08, 8.28, 13.59], [-5.96, 6.19, 16.36], [-6.61, 9.92, 6.67], [-4.96, 11.57, 9.03], [-6.61, 9.92, 11.38], [-4.88, 11.7, 13.71], [-6.62, 9.93, 15.83], [-3.31, 3.31, 6.67], [-1.65, 4.96, 9.03], [-3.31, 3.31, 11.38], [-1.69, 4.87, 13.57], [-3.31, 3.32, 15.85], [-3.31, 6.61, 6.67], [-1.65, 8.26, 9.03], [-3.31, 6.61, 11.38], [-1.65, 8.28, 13.63], [-2.45, 6.24, 16.05], [-3.31, 9.92, 6.67], [-1.65, 11.57, 9.03], [-3.31, 9.92, 11.38], [-4.93, 1.76, 13.57], [-3.68, 9.06, 16.03], [-6.61, 13.23, 6.67], [-8.27, 4.96, 9.03], [0.0, 0.0, 11.38], [-8.27, 4.97, 14.46], [-0.67, 0.44, 16.36], [0.0, 3.31, 6.67], [-8.27, 8.26, 9.03], [0.0, 3.31, 11.38], [-8.35, 8.16, 13.71], [0.43, 3.99, 16.37], [0.0, 6.61, 6.67], [1.65, 8.26, 9.03], [0.0, 6.61, 11.38], [1.76, 8.27, 13.59], [0.37, 7.51, 16.03], [0.0, 9.92, 6.67], [-1.65, 1.65, 9.03], [0.0, 9.92, 11.38], [-1.52, 1.6, 13.69], [-0.87, 10.33, 16.05], [-5.52, 7.73, 27.97], [-7.73, 6.63, 27.05], [-7.17, 8.28, 25.06], [-6.07, 6.08, 24.1], [-7.72, 6.64, 22.17], [-5.52, 7.74, 21.2], [-4.99, 9.4, 19.21], [-3.91, 7.17, 18.37], [-4.42, 11.04, 27.97], [-6.62, 9.94, 27.05], [-6.07, 11.59, 25.06], [-4.97, 9.38, 24.1], [-6.62, 9.93, 22.16], [-4.42, 11.03, 21.2], [-7.2, 2.8, 19.28], [-2.78, 10.52, 18.37], [-6.63, 4.42, 27.97], [-8.83, 3.32, 27.05], [-8.27, 4.97, 25.06], [-7.17, 2.77, 24.1], [-8.83, 3.31, 22.17], [-6.63, 4.42, 21.23], [-6.1, 6.06, 19.28], [-5.01, 3.88, 18.31], [-2.22, 6.63, 27.97], [-4.42, 5.53, 27.05], [-3.87, 7.18, 25.06], [-2.76, 4.97, 24.1], [-4.41, 5.53, 22.15], [-2.21, 6.62, 21.17], [-1.66, 8.28, 19.19], [-0.54, 6.04, 18.37], [-1.12, 9.94, 27.97], [-3.32, 8.83, 27.05], [-2.76, 10.48, 25.06], [-1.66, 8.28, 24.1], [-3.31, 8.83, 22.14], [-1.11, 9.94, 21.17], [-3.85, 1.69, 19.2], [0.59, 9.39, 18.37], [-3.32, 3.32, 27.97], [-5.52, 2.22, 27.05], [-4.97, 3.87, 25.06], [-3.86, 1.67, 24.1], [-5.52, 2.21, 22.15], [-3.31, 3.32, 21.19], [-2.77, 4.95, 19.2], [-1.62, 2.76, 18.31], [1.09, 5.53, 27.97], [-1.11, 4.42, 27.05], [-0.56, 6.08, 25.06], [0.54, 3.87, 24.1], [-1.11, 4.43, 22.15], [1.1, 5.53, 21.2], [1.67, 7.16, 19.21], [-7.17, 8.25, 18.3], [2.19, 8.83, 27.97], [-0.01, 7.73, 27.05], [0.54, 9.38, 25.06], [1.65, 7.18, 24.1], [-0.01, 7.73, 22.14], [2.2, 8.82, 21.2], [-0.53, 0.58, 19.29], [-6.07, 11.62, 18.3], [-0.01, 2.22, 27.97], [-2.22, 1.12, 27.05], [-1.66, 2.77, 25.06], [-0.56, 0.56, 24.1], [-2.22, 1.11, 22.15], [-0.0, 2.22, 21.23], [0.57, 3.84, 19.28], [-8.27, 4.97, 18.27]], "largest_force_eV_per_A": 0.029}, "notes_on_the_results": {"warnings": ["The calculated cell of In differs in shape from its measured one by over 5%, so the fit and the strains may not be the real crystal's.", "Alone, the slab of NbAs has rearranged, moving an atom of Nb by 2.1 Å. Its bare levels are that slab's, and the work is measured against it.", "The new slab is one more start, and not a search of the face's reconstructions, and the second joined cell is one more placing. A lower joined cell would have a higher work, and could have another line-up and dipole. The comparison with measurements had each search's own bare slabs and joined cell, so it doesn't test a work that is found this way.", "The two joined cells are within 0.15 J/m² of each other, so either may form."], "why_null": "Values of lattice_lengths_A, shortest_distance_across_A, bonding and fit that aren't known to be sound are left out."}, "run_times": ["structure search with the learned potential PET-MAD and D3 (122 atoms): 121 s on 16 vCPUs (Intel Xeon).", "r²SCAN+rVV10 relaxation of a slab in our DFT code, 3 runs (50 to 122 atoms): 22 to 499 s each on 16 vCPUs (Intel Xeon).", "r²SCAN+rVV10 single point of a slab in our DFT code, 3 runs (50 to 122 atoms): 64 to 570 s each on 16 vCPUs (Intel Xeon).", "r²SCAN+rVV10 single point of a slab in our DFT code, 2 runs (122 atoms): 136 to 200 s each on 16 vCPUs (AMD EPYC).", "r²SCAN+rVV10 single point of a slab in our DFT code, 3 runs (50 to 72 atoms): 27 to 158 s each on 8 vCPUs (AMD EPYC).", "r²SCAN+rVV10 relaxation of a slab in our DFT code (72 atoms): 86 s on 8 vCPUs (AMD EPYC).", "search of a film's placings with the learned potential PET-MAD and D3 (122 atoms): 41 s on 16 vCPUs (Intel Xeon).", "r²SCAN+rVV10 relaxation of a slab in our DFT code (122 atoms): 366 s on 16 vCPUs (AMD EPYC)."]}